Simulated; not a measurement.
{"formula": "ErBi", "space_group": "Fm-3m", "property": "relaxed structure and formation energy", "method": {"name": "r²SCAN+rVV10", "program": "our DFT code", "known_error": "On compounds with a large volume per atom in our tests, it missed measured formation enthalpies by 0.06 eV per atom and volumes by 1.7% on average. Its competing phases and elements may have used one too. Put on one zero, their energies agreed within 0.13 meV per atom in nine of ten, but about one magnetic run in fifty ended in another state."}, "notes": ["A learned potential took the relaxation's first steps, and DFT finished it. No distortion of lower symmetry was looked for, except any that an order of spins or orbitals brings, so the crystal may be unstable against one.", "The values with spin–orbit coupling rest on a further run, with no atom moved. All the others leave it out. In our tests on four compounds of Pb, formation energies lay 0.12 eV per atom below measured enthalpies on average without the coupling, and 0.03 below with it. The coupling's change in the states at the Fermi level is from a coarse mesh of k-points, which in our tests left it up to 0.06 per eV per atom off.", "The hull is built from a list of measured and predicted phases of these elements, in the same method. Most of those were relaxed by a learned potential and then loosely by DFT, which in a few left the potential's cell as it was.", "The states at the Fermi level are averaged over about 0.1 eV.", "Our list of phases has no other structure of this formula, so none was compared.", "Er is calculated as trivalent, with its 4f electrons held in the core, so their moment and levels are left out. Its PAW file is pslibrary's, regenerated with an added f projector that was set by agreement with VASP.", "Its values with spin–orbit coupling are our DFT code's without it, plus the changes that VASP finds in r²SCAN, since our DFT code can't add it with our PAW files that hold 4f electrons in the core."], "structure": {"cell": {"a": 6.218}, "sites": [["Er", "4a", 0, 0, 0], ["Bi", "4b", 0.5, 0.5, 0.5]], "relaxed_in": "r²SCAN+rVV10", "before_relaxation": {"source": "a measured one from the Crystallography Open Database", "space_group": "Fm-3m", "cell": {"a": 6.186}, "sites": [["Er", "4a", 0, 0, 0], ["Bi", "4b", 0.5, 0.5, 0.5]]}}, "values": {"formation_energy_eV_per_atom": -1.062, "energy_above_hull_meV_per_atom": 0, "band_gap_eV": 0.0, "states_at_fermi_level_per_eV_per_atom": 0.12, "unenhanced_sommerfeld_coefficient_mJ_per_K2_per_mol_of_atoms": 0.27, "density_g_per_cm3": 10.4, "volume_Å3_per_atom": 30.05, "magnetic_order_without_4f_moments": "none", "formation_energy_with_spin_orbit_eV_per_atom": -1.04, "band_gap_with_spin_orbit_eV": 0.0, "states_at_fermi_level_with_spin_orbit_per_eV_per_atom": 0.14, "dimensions_of_bonding": 3, "is_polar": false, "nearest_neighbours_Å": {"Er–Bi": 3.11}, "neighbours": {"Er": "6 Bi at 3.11 Å [octahedron]", "Bi": "6 Er at 3.11 Å [octahedron]"}, "lowest_mixture_of_other_formulas": [{"formula": "Er4Bi3", "space_group": "I-43d", "share_of_atoms": 0.875, "formation_energy_eV_per_atom": -0.864, "structure_is_by_analogy": true}, {"formula": "Bi", "share_of_atoms": 0.125}], "energy_above_that_mixture_meV_per_atom": -306}, "measured": ["Measured at an unlisted temperature: a = 6.186 Å (Inorganic Materials (USSR) 28, 1717, 1992; COD 1539423). The relaxed volume is 1.6% larger.", "The measured enthalpy of formation is −0.933 ± 0.052 eV per atom, at 300 K, by direct isoperibolic calorimetry, taken here to be of the form with space group Fm-3m (Borzone et al., Journal of Phase Equilibria, 1993).", "The measured magnetic order is antiferromagnetic, by magnetic susceptibility, on a single crystal, at low temperature (Fan et al., arXiv:2009.08050, 2020). The calculation holds the 4f electrons of Er in the core, and so leaves out their moments.", "The measured Néel temperature is about 3.6 K, by heat capacity, on a single crystal (Fan et al., arXiv:2009.08050, 2020). The calculation holds the 4f electrons of Er in the core, and so leaves out their moments.", "The measured effective moment of the f ion is 9.4 μB, fitted above 100 K, from a Curie–Weiss fit, on a single crystal (Fan et al., arXiv:2009.08050, 2020).", "A measured enthalpy of formation is usually for about 298 K, and from the elements in their standard states. It includes zero-point motion and the heat that the compound and its elements take up from 0 K, which a calculated formation energy leaves out.", "A real order can be non-collinear, or repeat over a longer distance than any of the few arrangements that are calculated.", "Measured: formation enthalpy -180 kJ/mol (give or take 0.052, at 300 K, by direct isoperibolic calorimetry).", "Measured: formation enthalpy -180 kJ/mol (powder, 300 K, direct isoperibolic reaction calorimetry).", "Measured: formation enthalpy -0.933 eV per atom (give or take 0.052, at 300 K, by direct isoperibolic calorimetry).", "Measured: volume 29.59 Å³/atom (diffraction)."], "notes_on_the_results": {"notes": ["The formation energy is relative to hcp Er (with weak ferromagnetic 5d moments in r²SCAN+rVV10; another order or stacking of that metal may lie slightly lower) and rhombohedral Bi.", "The relaxed crystal is itself among the listed phases, one from the Materials Project, and the Materials Project or the COD lists a sample in its space group.", "Formation energies here have false steps from one lanthanide to the next. The energy above the hull mostly cancels these steps. These calculations overstate the lanthanides' contraction. In our r²SCAN tests against measured cells, insulators' volumes were typically 2% too large with Pr or Nd and 1 to 2% too small with Dy to Tm, against 0.5% too large with Y, La or Lu.", "No lower state came from starting with parallel spins.", "Its electrons could fill whole bands, but these overlap the next by at least 1.07 eV.", "In r²SCAN+rVV10 the crystal came out without moments, but a metal with much Er can have a lower state with weak 5d moments, as the element has. Its formation energy, and any height above the hull, would then be slightly too high."]}, "run_times": {"relaxation_and_ground_state": ["Our DFT code, r²SCAN+rVV10 single point, 4 runs (2 atoms): from 4 s (1,024 k-points, light settings) to 6 s (1,024 k-points, spin-polarised, light settings) on 4 vCPUs (AMD EPYC), summing to 22 s.", "Our DFT code, r²SCAN+rVV10 relaxation, 2 runs (2 atoms): 8 s (11×11×11 k-mesh, 5 steps) and 10 s (15×15×15 k-mesh, 4 steps) on 4 vCPUs (AMD EPYC).", "Our DFT code, r²SCAN+rVV10 single point with band energies (2 atoms, 9×9×9 k-mesh, bands at 132 k-points): 6 s on 4 vCPUs (AMD EPYC)."]}}